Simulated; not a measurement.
{"formula": "Gd2W3O12", "space_group": "Pba2", "property": "orbital make-up of the electronic states", "method": {"name": "r²SCAN, with Löwdin's projections of the states", "program": "our DFT code", "known_error": "In our tests on 61 crystals, our DFT code and VASP agreed within 0.05 eV on a centre and 1 point on a share nine times in ten, but another choice of orbitals often changes a share by 10 to 60% of itself, and typically moves a centre by 0.1 eV, or by 0.3 for an early metal's d and 0.7 for a metal's p."}, "notes": ["Our DFT code projects the states on free atoms' orbitals, made orthogonal by Löwdin's method, and our own script averages over energy, so counts and shares are approximate.", "A shell's centre is the mean energy of the middle 80% of its filled states, over all its element's atoms, and its marks are the means around their 10% and 90% points. Its count includes its share of the bonds, so a formally empty shell has one too.", "What a shell has below the lowest energy that is counted, as in the 2s bands of N, O and F, is left out, so its count can be short.", "r²SCAN puts Gd's filled 4f states about 3 eV too high, and its empty ones too low.", "Energies are from the valence-band top, and states are counted down to −12 eV. A shell may have gaps between its marks, so its centre is a mean and needn't be a level. Weight in a distant band can pull a mark far out, and the centre too.", "The shares of the highest filled and the lowest empty state are means over any states that are degenerate with them. Those within 0.3 eV can differ, since a flatter band nearby can outweigh that state.", "The rest of the states lies in shells that aren't named, such as most elements' outer s, or in no orbital, as between the atoms. Most metals' empty p shells aren't projected on, so their neighbours' counts and shares take in part of that weight.", "The d shell of Gd is wide enough to take in part of the neighbours' states, so its weight in the filled states can be too high.", "These states are calculated without spin–orbit coupling, which would split Gd 4f and W 5d.", "The remaining notes are on the crystal's structure and ground state.", "In a wide-gap oxide of Ti, V, Nb, Ta, Mo or W, the gap in r²SCAN is typically 0 to 15% below the measured edge of absorption, by our tests.", "r²SCAN can choose the wrong magnetic order, or give one to a crystal that really has none."], "caution": "The crystal's structure or ground state is in some doubt; see the notes after the results.", "structure": {"cell": {"a": 10.452, "b": 10.487, "c": 10.722}, "sites": [["Gd", "4c", 0.0067, 0.1888, 0], ["Gd", "4c", 0.189, 0.5043, 0.4751], ["W", "4c", 0.0027, 0.7932, 0.3807], ["W", "4c", 0.2055, 0.5115, 0.0937], ["W", "4c", 0.2427, 0.7565, 0.7371], ["O", "4c", 0.0065, 0.3716, 0.4279], ["O", "4c", 0.0213, 0.195, 0.2179], ["O", "4c", 0.1147, 0.3858, 0.0283], ["O", "4c", 0.1239, 0.8292, 0.831], ["O", "4c", 0.118, 0.1178, 0.4571], ["O", "4c", 0.1289, 0.9944, 0.0488], ["O", "4c", 0.1441, 0.1809, 0.8358], ["O", "4c", 0.1551, 0.6632, 0.0411], ["O", "4c", 0.1578, 0.8475, 0.4198], ["O", "4c", 0.1695, 0.6429, 0.6377], ["O", "4c", 0.1822, 0.3741, 0.6434], ["O", "4c", 0.1921, 0.5105, 0.2578]], "relaxed_in": "r²SCAN", "starting_structure": "a calculated one from the Alexandria database"}, "values": {"filled_shells": {"Gd 5d": {"electrons_per_atom": 1.1, "centre_eV": -2.8, "lower_mark_eV": -4.1, "upper_mark_eV": -1.0}, "Gd 4f": {"electrons_per_atom": 7.0, "centre_eV": -1.97, "lower_mark_eV": -2.4, "upper_mark_eV": -1.4}, "W 5d": {"electrons_per_atom": 3.1, "centre_eV": -3.46, "lower_mark_eV": -4.1, "upper_mark_eV": -2.5}, "O 2p": {"electrons_per_atom": 4.8, "centre_eV": -1.91, "lower_mark_eV": -3.9, "upper_mark_eV": -0.3}}, "shares_within_0.3_eV_of_the_valence_band_top_percent": {"O 2p": 96, "Gd 4f": 1, "Gd 5d": 1, "the rest": 1}, "shares_within_0.3_eV_of_the_conduction_band_bottom_percent": {"Gd 4f": 38, "W 5d": 33, "O 2p": 14, "Gd 5d": 12, "the rest": 3}, "shares_of_the_highest_filled_state_percent": {"O 2p": 97, "Gd 4f": 1, "the rest": 1}, "shares_of_the_lowest_empty_state_percent": {"W 5d": 47, "Gd 5d": 22, "O 2p": 16, "Gd 4f": 12, "the rest": 4}}, "ground_state": {"method": "r²SCAN", "program": "our DFT code", "energy_above_hull_meV_per_atom": 23, "magnetic_order": "antiferromagnetic", "kind_of_order_is_decided_in_this_method": false}, "notes_on_the_results": {"notes": ["The remaining notes are on the crystal's structure and ground state.", "The crystal lies 23 meV per atom above another structure of this formula, one from the Materials Project in space group C2/c.", "The magnetic order is undecided, since the lowest states are too close to rank with confidence."]}, "run_times": {"this_property": ["Our DFT code, r²SCAN single point with density of states (68 atoms, 3×3×3 k-mesh, 6×6×6 k-mesh for the density of states, spin-polarised): 54 min on 16 vCPUs (Intel Xeon)."]}}